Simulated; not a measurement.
{"material": "amorphous SiO₂/largely crystalline HfO₂ with an oxide layer of 50% Nb and 50% Sc, at 10.9×10¹⁴ cations/cm²", "family": "thinner and thicker dipole layers between amorphous silica and largely crystalline hafnia", "design": {"dopant": "Nb", "codopant": "Sc", "share": 50, "cations": 12}, "added_cations_1e14_per_cm2": {"Nb": 5.44, "Sc": 5.44}, "method": "Learned potentials made this structure. NEP89 quenched the two films, and PET-MAD relaxed them, and then, with every mass set to 25 u, melted the middle of the stack at 5000 K, held it at 3200 K for 4.5 ps, cooled it to 1400 K in 9 ps and then to 100 K, and relaxed it. r²SCAN at 500 eV (PAW, Γ point, dipole correction) then relaxed it for up to 12 steps, towards 0.12 eV/Å. Atoms tagged 0 stayed where the potentials put them, and those tagged 2 moved as one body. The undoped stacks' and crystalline oxides' values were calculated beforehand in the DFT code, with the same PAW files. A threshold shift is the vacuum step of a blank, which is the same stack with a layer of HfO₂, less this stack's. The blank's layer has as many cations as this one. What HSE06 adds to the blank is taken from a blank with eight. No cell was tested for whether bonds still join the silica to the hafnia.", "check_against_measurements": "At this dose the method failed its check. With La, Al and Y, mean shifts from the blank were 0.37 V off, where predicting no shift gives 0.29, though the three came out in the measured order. From the stack with no layer, which wasn't the check's zero, they were 0.20 V off. The measured values were interpolated or scaled from other doses, and the other elements and quantities are unchecked at this one. No measured shift was compared for Nb. Measured with Sc alone, in other stacks: −0.05 V for a whole film of its oxide, with fixed charge taken out (Adachi et al., ECS Transactions 11(4), 157, 2007).", "limits": "There is no silicon channel, gate metal or fixed charge, and the layer was put at the interface by hand. The potentials have no explicit long-range electrostatics. PET-MAD's energies favour large dipoles more than r²SCAN's do, so it probably exaggerates differences between layers. The slab's free faces can set its gap. The melt's height is fixed by an assumed volume for each oxide, which the added thickness mostly repeats.", "note": "This is one small glass. Its step scatters from glass to glass by 0.6 to 1.2 V, depending on the layer, so only the mean of many is a prediction. A state's shares are as the DFT code divides it among the atoms, and another division would give other shares.", "zero_of_the_shifts": "The blank only adds HfO₂ to HfO₂, which should shift nothing, yet its vacuum step lies 0.41 ± 0.05 V from that of the stack with no layer, for an unknown cause. So the zero of these shifts is unsure by about that much, and those from the blank were mostly more negative than the measured ones. This layer's mean shift is negative from the blank and positive from the stack with no layer, so the calculation doesn't show which way it moves a threshold.", "threshold_shift_of_all_cells_V": {"mean": -0.199, "standard_error": 0.065, "cells": 128, "mean_from_the_stack_with_no_layer": 0.211}, "r2SCAN": {"vacuum_step_hafnia_less_silica_eV": -1.528, "slab_gap_eV": 3.654, "highest_filled_state_shares": {"O": 0.94, "Si": 0.0, "Hf": 0.05, "Sc": 0.01, "Nb": 0.0}, "lowest_empty_state_shares": {"O": 0.32, "Si": 0.01, "Hf": 0.02, "Sc": 0.02, "Nb": 0.63}, "threshold_shift_V": -0.559, "largest_force_left_eV_per_angstrom": 0.072, "dopants": {"Nb": {"effective_coordination_number": 4.51, "oxygen_bond_angstrom": 1.909, "share_of_its_oxygens_on_Si": 0.44, "share_of_its_oxygens_on_Hf": 0.24}, "Sc": {"effective_coordination_number": 4.95, "oxygen_bond_angstrom": 2.098, "share_of_its_oxygens_on_Si": 0.31, "share_of_its_oxygens_on_Hf": 0.52}}, "Si_O_Si_bridges": 39, "oxygens_on_one_Si": 18, "O_O_bonds": 0}, "structure_from_the_learned_potentials": {"cell_angstrom": [10.5, 10.5, 31.0], "elements": "O O Si O Si O O O O O Si Si O O O O O O O Si O O Si O O O O O Si O O O O Si O Si O Si O O Si O O O Si O O O Si O Si Si Si Si Si O O O O O O O O O Si Si Si Si O Si O Si O O O Hf O O O O O O O Hf Hf O O O O O Hf Hf O O O O O O Hf Hf O O Hf O Hf O O Hf Hf O Hf Hf O O Hf O Hf O O Hf O O O O O O Hf O Hf O O Hf O O O Hf O Hf Hf O O Hf Hf O O O Sc O Nb Nb O O Sc O Nb O O Sc O O O Nb Sc Nb O O O Nb Sc O O O O O O Sc O O O O", "tags": "111011001000011111000100110010101011101010011011010000000011000001111111212212121112222111212211112111111221122112221222212122221122111211222112111111111111111111111111111111111111", "positions_angstrom": [[0.176, 8.45, 12.64], [10.098, 3.929, 9.28], [1.321, 0.694, 9.47], [2.556, 7.418, 8.874], [10.156, 9.889, 13.154], [6.418, 8.616, 13.03], [2.048, 0.667, 8.047], [3.734, 3.728, 6.113], [1.343, 9.632, 9.972], [0.396, 8.59, 7.829], [4.088, 7.032, 8.523], [5.14, 9.681, 6.994], [4.251, 5.845, 7.436], [9.286, 9.992, 14.503], [2.122, 7.5, 16.085], [10.225, 5.886, 12.159], [0.25, 7.351, 10.164], [1.047, 4.307, 17.034], [7.866, 5.01, 7.724], [4.957, 4.532, 6.798], [5.914, 10.472, 8.196], [8.038, 0.008, 9.784], [1.022, 4.642, 8.687], [4.654, 8.32, 7.733], [4.78, 4.322, 11.542], [6.336, 8.701, 10.298], [7.579, 8.41, 8.025], [7.849, 2.363, 8.463], [9.329, 2.485, 9.354], [9.134, 9.117, 5.952], [10.335, 1.268, 9.066], [1.551, 3.405, 7.775], [6.9, 4.488, 10.021], [1.189, 8.236, 9.177], [4.221, 3.723, 16.867], [6.864, 7.915, 11.626], [4.189, 6.278, 17.239], [7.139, 3.821, 8.543], [9.356, 0.124, 11.988], [9.204, 5.132, 5.581], [10.005, 7.396, 11.606], [6.347, 9.361, 5.919], [3.873, 10.435, 6.321], [1.875, 4.98, 9.99], [4.938, 5.134, 16.399], [7.524, 7.031, 5.838], [9.74, 6.127, 14.95], [2.033, 1.491, 10.637], [2.306, 0.413, 6.463], [4.665, 8.428, 15.747], [7.704, 5.474, 6.176], [7.001, 9.549, 9.019], [0.225, 5.644, 5.969], [2.143, 3.384, 6.233], [7.676, 8.526, 6.399], [5.615, 3.677, 8.014], [6.231, 4.824, 5.769], [2.024, 1.841, 5.73], [4.834, 6.371, 9.789], [8.471, 7.825, 11.48], [0.423, 7.21, 5.513], [0.58, 5.734, 7.562], [1.295, 9.807, 5.797], [1.266, 4.502, 5.404], [0.193, 8.676, 6.237], [5.004, 2.598, 17.776], [5.712, 5.355, 10.709], [8.166, 0.84, 11.177], [6.361, 6.382, 11.783], [5.623, 1.151, 13.081], [10.266, 9.981, 19.366], [3.549, 7.72, 16.764], [9.184, 6.942, 23.761], [7.254, 9.716, 16.43], [7.435, 9.695, 25.535], [5.687, 8.406, 25.155], [4.156, 8.461, 21.172], [2.189, 4.422, 23.571], [2.316, 0.239, 19.927], [3.938, 2.012, 25.594], [10.194, 9.214, 16.854], [4.089, 3.142, 21.592], [3.9, 0.416, 21.963], [9.191, 3.164, 25.159], [0.436, 0.578, 24.061], [5.692, 4.414, 23.575], [0.44, 2.013, 25.588], [8.076, 7.821, 18.411], [1.725, 8.064, 20.375], [7.441, 0.35, 21.96], [9.185, 8.407, 25.154], [9.055, 9.757, 21.161], [3.932, 9.697, 25.529], [7.436, 7.255, 25.582], [1.76, 0.125, 16.783], [0.932, 3.152, 12.36], [3.91, 5.668, 21.896], [7.2, 3.191, 21.32], [7.436, 5.823, 24.055], [7.315, 1.868, 19.763], [7.121, 8.433, 21.072], [9.083, 1.063, 16.655], [5.723, 9.751, 21.48], [0.605, 2.202, 15.697], [2.371, 9.504, 21.514], [3.934, 7.257, 25.581], [3.936, 4.452, 25.527], [9.664, 3.173, 17.136], [0.626, 1.518, 20.198], [0.432, 9.698, 25.526], [3.935, 5.826, 24.055], [7.676, 6.743, 20.195], [7.426, 5.621, 21.943], [7.44, 2.01, 25.596], [3.937, 0.578, 24.067], [0.438, 4.453, 25.523], [2.265, 4.245, 21.439], [5.69, 9.665, 23.576], [2.187, 6.945, 23.757], [5.691, 3.161, 25.162], [2.189, 1.693, 23.773], [5.422, 3.095, 19.297], [5.686, 6.939, 23.765], [2.242, 5.546, 19.884], [2.184, 9.668, 23.571], [9.189, 4.418, 23.572], [2.189, 3.164, 25.157], [5.69, 1.69, 23.78], [3.88, 1.661, 20.21], [7.91, 10.416, 19.346], [9.187, 1.693, 23.775], [7.438, 0.576, 24.068], [0.523, 5.525, 21.947], [9.205, 5.253, 20.032], [6.198, 0.319, 14.399], [2.185, 8.409, 25.151], [0.446, 0.05, 21.856], [5.623, 4.53, 21.396], [0.436, 5.828, 24.049], [7.441, 4.451, 25.53], [9.18, 9.668, 23.575], [9.182, 3.888, 21.54], [0.403, 6.532, 20.126], [0.437, 7.257, 25.577], [5.583, 0.586, 19.988], [0.479, 7.168, 18.241], [0.604, 6.192, 16.51], [6.208, 1.853, 17.079], [8.206, 5.404, 15.685], [1.254, 4.802, 11.833], [6.482, 5.076, 16.692], [7.221, 7.192, 15.236], [3.751, 6.928, 19.915], [5.738, 2.717, 13.631], [4.299, 4.085, 13.386], [2.689, 5.306, 12.839], [2.241, 2.848, 19.874], [2.04, 2.54, 17.238], [8.728, 2.321, 10.856], [3.365, 8.37, 18.249], [9.481, 7.796, 20.893], [8.588, 9.476, 17.84], [2.282, 1.442, 12.569], [6.35, 8.768, 14.958], [9.177, 1.863, 20.665], [8.357, 3.465, 15.434], [3.748, 1.621, 18.063], [0.263, 0.366, 15.706], [7.383, 1.447, 15.632], [5.738, 6.024, 19.946], [0.552, 3.023, 21.662], [9.137, 5.259, 17.241], [8.232, 2.972, 18.462], [0.409, 2.077, 18.311], [4.705, 5.287, 14.795], [1.337, 9.084, 18.265], [0.986, 0.219, 13.717], [4.154, 0.75, 12.644], [6.757, 0.931, 11.932], [3.075, 2.878, 13.852]]}, "structure_after_r2SCAN": {"cell_angstrom": [10.5, 10.5, 31.0], "elements": "O O Si O Si O O O O O Si Si O O O O O O O Si O O Si O O O O O Si O O O O Si O Si O Si O O Si O O O Si O O O Si O Si Si Si Si Si O O O O O O O O O Si Si Si Si O Si O Si O O O Hf O O O O O O O Hf Hf O O O O O Hf Hf O O O O O O Hf Hf O O Hf O Hf O O Hf Hf O Hf Hf O O Hf O Hf O O Hf O O O O O O Hf O Hf O O Hf O O O Hf O Hf Hf O O Hf Hf O O O Sc O Nb Nb O O Sc O Nb O O Sc O O O Nb Sc Nb O O O Nb Sc O O O O O O Sc O O O O", "tags": "111011001000011111000100110010101011101010011011010000000011000001111111212212121112222111212211112111111221122112221222212122221122111211222112111111111111111111111111111111111111", "positions_angstrom": [[0.198, 8.447, 12.638], [10.097, 3.942, 9.261], [1.341, 0.692, 9.478], [2.556, 7.418, 8.874], [10.258, 9.922, 13.113], [6.563, 8.675, 13.034], [2.048, 0.667, 8.047], [3.734, 3.728, 6.113], [1.342, 9.631, 9.972], [0.396, 8.59, 7.829], [4.088, 7.032, 8.523], [5.14, 9.681, 6.994], [4.251, 5.845, 7.436], [9.428, 10.106, 14.486], [2.439, 7.646, 16.029], [10.267, 5.876, 12.178], [0.278, 7.333, 10.17], [1.372, 4.463, 16.813], [7.866, 5.01, 7.724], [4.957, 4.532, 6.798], [5.914, 10.472, 8.196], [8.08, -0.006, 9.75], [1.022, 4.642, 8.687], [4.654, 8.32, 7.733], [4.782, 4.332, 11.506], [6.355, 8.718, 10.309], [7.579, 8.41, 8.025], [7.849, 2.363, 8.463], [9.344, 2.494, 9.335], [9.134, 9.117, 5.952], [10.363, 1.282, 9.071], [1.551, 3.405, 7.775], [6.913, 4.512, 10.015], [1.189, 8.236, 9.177], [4.467, 3.894, 16.742], [6.903, 7.931, 11.628], [4.549, 6.456, 17.145], [7.139, 3.821, 8.543], [9.44, 0.126, 11.94], [9.204, 5.132, 5.581], [10.033, 7.38, 11.61], [6.347, 9.361, 5.919], [3.873, 10.435, 6.321], [1.89, 4.967, 9.985], [5.222, 5.287, 16.279], [7.524, 7.031, 5.838], [10.022, 6.334, 14.925], [2.09, 1.48, 10.632], [2.306, 0.413, 6.463], [4.954, 8.629, 15.728], [7.704, 5.474, 6.176], [7.001, 9.549, 9.019], [0.225, 5.644, 5.969], [2.143, 3.384, 6.233], [7.676, 8.526, 6.399], [5.615, 3.677, 8.014], [6.231, 4.824, 5.769], [2.024, 1.841, 5.73], [4.852, 6.396, 9.785], [8.5, 7.783, 11.44], [0.423, 7.21, 5.513], [0.58, 5.734, 7.562], [1.295, 9.807, 5.797], [1.266, 4.502, 5.404], [0.193, 8.676, 6.237], [5.274, 2.771, 17.648], [5.727, 5.38, 10.701], [8.237, 0.832, 11.135], [6.353, 6.409, 11.79], [5.775, 1.239, 13.075], [10.604, 10.268, 19.348], [3.853, 7.877, 16.726], [9.529, 7.277, 23.774], [7.529, 9.882, 16.432], [7.78, 10.03, 25.548], [6.032, 8.741, 25.168], [4.493, 8.794, 21.182], [2.534, 4.757, 23.584], [2.652, 0.518, 19.905], [4.284, 2.347, 25.607], [10.494, 9.388, 16.846], [4.487, 3.488, 21.516], [4.233, 0.758, 21.962], [9.536, 3.498, 25.172], [0.781, 0.913, 24.074], [6.038, 4.749, 23.588], [0.785, 2.347, 25.601], [8.398, 8.093, 18.427], [2.072, 8.36, 20.388], [7.787, 0.694, 21.949], [9.53, 8.742, 25.167], [9.398, 10.056, 21.149], [4.277, 10.031, 25.542], [7.781, 7.59, 25.595], [2.064, 0.292, 16.648], [1.057, 3.17, 12.371], [4.235, 6.011, 21.922], [7.518, 3.549, 21.26], [7.781, 6.158, 24.068], [7.625, 2.149, 19.769], [7.474, 8.758, 21.089], [9.384, 1.194, 16.632], [6.066, 10.065, 21.499], [0.812, 2.299, 15.545], [2.708, 9.836, 21.512], [4.279, 7.592, 25.594], [4.281, 4.787, 25.54], [9.992, 3.315, 17.063], [0.953, 1.827, 20.152], [0.777, 10.032, 25.539], [4.28, 6.16, 24.068], [8.023, 7.06, 20.212], [7.795, 5.957, 21.969], [7.786, 2.345, 25.609], [4.282, 0.913, 24.08], [0.783, 4.788, 25.536], [2.598, 4.536, 21.464], [6.035, 10.0, 23.59], [2.532, 7.28, 23.77], [6.036, 3.495, 25.175], [2.534, 2.027, 23.786], [5.754, 3.271, 19.136], [6.031, 7.274, 23.778], [2.58, 5.823, 19.903], [2.529, 10.003, 23.584], [9.534, 4.752, 23.585], [2.534, 3.499, 25.17], [6.035, 2.024, 23.793], [4.214, 1.968, 20.155], [8.246, 10.696, 19.34], [9.532, 2.028, 23.788], [7.783, 0.91, 24.081], [0.862, 5.848, 21.962], [9.544, 5.552, 20.021], [6.449, 0.451, 14.369], [2.53, 8.744, 25.164], [0.785, 0.375, 21.845], [5.974, 4.894, 21.455], [0.781, 6.162, 24.062], [7.786, 4.786, 25.543], [9.526, 10.003, 23.588], [9.522, 4.209, 21.544], [0.751, 6.823, 20.13], [0.782, 7.592, 25.59], [5.915, 0.854, 19.987], [0.83, 7.393, 18.23], [0.896, 6.385, 16.47], [6.42, 2.03, 16.859], [8.519, 5.546, 15.642], [1.325, 4.832, 11.847], [6.767, 5.149, 16.553], [7.498, 7.336, 15.236], [4.071, 7.228, 19.977], [5.874, 2.823, 13.555], [4.405, 4.16, 13.378], [2.757, 5.339, 12.844], [2.557, 3.116, 19.976], [2.376, 2.706, 16.908], [8.778, 2.325, 10.843], [3.66, 8.537, 18.206], [9.829, 8.103, 20.889], [8.88, 9.752, 17.824], [2.425, 1.5, 12.552], [6.639, 8.915, 14.957], [9.516, 2.225, 20.618], [8.688, 3.606, 15.358], [3.984, 1.858, 18.012], [0.521, 0.454, 15.629], [7.701, 1.601, 15.535], [6.079, 6.346, 19.982], [0.866, 3.339, 21.682], [9.445, 5.401, 17.203], [8.529, 3.084, 18.341], [0.845, 2.322, 18.217], [4.928, 5.429, 14.682], [1.662, 9.326, 18.259], [1.134, 0.218, 13.62], [4.29, 0.826, 12.693], [6.831, 0.945, 11.878], [3.213, 2.945, 13.94]]}, "run_times": ["melt and quench of 2 cells with the learned potential PET-MAD, 64 runs (180 atoms): 2,268 to 5,567 s each on 4 vCPUs (AMD EPYC, Intel Xeon).", "r²SCAN relaxation, 128 runs (180 atoms): 93 to 1,139 s each on 16 vCPUs (AMD EPYC, Intel Xeon).", "HSE06 single point, 4 runs (180 atoms): 490 to 1,133 s each on 16 vCPUs (AMD EPYC, Intel Xeon)."]}